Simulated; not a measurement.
{"formula": "HgMo6S8", "space_group": "R-3", "property": "plasma frequency and Fermi velocity", "method": {"name": "r²SCAN", "program": "The DFT code and BoltzTraP2 26.3.1", "known_error": "In our tests on 28 metals, its plasma frequencies missed the measured ones by 13% in the median and were mostly too high, most of all in the magnets Fe and FeSn, at 1.7 and 2.6 times the measured."}, "notes": ["BoltzTraP2 interpolated the bands from 342 irreducible k-points. The sums over the Fermi surface are at 300 K, without spin–orbit coupling. The plasma frequency is Drude's, unscreened. All electrons are taken to have one mean free path λ, which isn't calculated. Correlations that make electrons heavier are left out."], "values": {"plasma_frequency_eV": 1.7, "rms_fermi_velocity_1e5_m_per_s": 1.99, "resistivity_times_mean_free_path_1e-16_ohm_m2": 35.0, "lowest_plasma_frequency_eV": 1.68, "highest_plasma_frequency_eV": 1.74, "resistivity_times_mean_free_path_along_best_axis_1e-16_ohm_m2": 34.9, "resistivity_times_mean_free_path_along_worst_axis_1e-16_ohm_m2": 35.1}, "structure": {"cell": {"a": 9.528, "c": 10.709}, "sites": [["Hg", "3a", 0, 0, 0], ["Mo", "18f", 0.013, 0.171, 0.395], ["S", "6c", 0, 0, 0.2246], ["S", "18f", 0.0228, 0.3856, 0.2551]], "relaxed_in": "r²SCAN", "starting_structure": "a calculated one from the Materials Cloud three-dimensional crystals database, as copied in the data set Massive Atomic Diversity"}, "ground_state": {"method": "r²SCAN", "program": "dft", "energy_above_hull_meV_per_atom": 37, "magnetic_order": "none"}, "notes_on_the_results": {"notes": ["The plasma frequency is 1.68 eV in the ab plane and 1.74 along c, with a root mean square of 1.70. On their own k-mesh, these sums have 0.53 states per eV and atom at the Fermi level.", "The resistivity times λ is 35.1 × 10⁻¹⁶ Ω m² in the ab plane and 34.9 along c, with a harmonic mean of 35.0."]}, "run_times": {"this_property": ["r²SCAN single point with band energies, 5 runs (15 atoms, 160 k-points): from 10 s (bands at 46 k-points) to 24 s (bands at 342 k-points) on 16 vCPUs (AMD EPYC), summing to 94 s.", "BoltzTraP2, band interpolation and Boltzmann transport, 3 runs (15 atoms, 5 bands): from 3 s (342 irreducible k-points) to 4 s (148 irreducible k-points) on 4 vCPUs (AMD EPYC), summing to 11 s.", "Together these used 26 vCPU-minutes."]}}